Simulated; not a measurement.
{"formula": "LaPt2Sb2", "space_group": "P2_1/m", "property": "Mössbauer parameters", "of": {"nucleus": "121Sb"}, "method": {"name": "r²SCAN", "program": "dft", "known_error": "In our tests its isomer shifts missed 16 measured ones by 0.5 mm/s on average, and its quadrupole couplings missed 83 measured ones of various elements, three of them Sb's, by 10% in the median."}, "notes": ["The parameters are for atoms at rest. Velocities are for the γ ray of 37.13 keV. The coupling is eQVzz, for the ground level's tabulated quadrupole moment Q of −543 mb (Stone, IAEA, INDC(NDS)-0833, 2021). A site's number counts its element's sites in the structure's order.", "The isomer shift is against InSb, from the density at the nucleus by a straight line that is fitted to the measured shifts of 16 sites. In our tests that line put InSb itself at +0.47 mm/s, and not at zero. How well it ranks similar crystals hasn't been tested.", "Spin–orbit coupling is left out, which can move the gradients at and beside Pt and Sb. In our tests it moved some heavy elements' by next to nothing, and Bi's in Bi₂Se₃ by over half.", "Where the asymmetry is near 1, the signs and Vzz's axis say little."], "caution": "Some of these results are doubtful; see the notes after them.", "values": {"sites": {"Sb1": {"isomer_shift_mm_per_s": 1.77, "quadrupole_coupling_mm_per_s": -0.62, "Vzz_1e21_V_per_m2": 1.41, "asymmetry": 0.83, "Vzz_axis": "towards a neighbouring Pt"}, "Sb2": {"isomer_shift_mm_per_s": -0.1, "quadrupole_coupling_mm_per_s": 5.78, "Vzz_1e21_V_per_m2": -13.2, "asymmetry": 0.34, "Vzz_axis": "along c"}}, "mean_isomer_shift_mm_per_s": 0.83}, "structure": {"cell": {"a": 4.781, "b": 4.685, "c": 10.278, "beta": 91.2}, "sites": [["La", "2e", 0.2355, 0.25, 0.2397], ["Pt", "2e", 0.2517, 0.25, 0.6218], ["Pt", "2e", 0.814, 0.25, 0.0066], ["Sb", "2e", 0.3038, 0.25, 0.8764], ["Sb", "2e", 0.7485, 0.25, 0.5024]], "relaxed_in": "r²SCAN", "starting_structure": "a guess, made by putting other elements into another crystal's structure, and relaxing or resizing it with learned potentials"}, "ground_state": {"method": "r²SCAN", "program": "dft", "energy_above_hull_meV_per_atom": 8, "magnetic_order": "none"}, "notes_on_the_results": {"notes": ["At Sb1, a coarser mesh of k-points changes the quadrupole coupling by 0.03 mm/s.", "By Löwdin's projections, Sb1's valence shell holds 1.57 s and 3.53 p electrons, of which the p orbital along the axis of Vzz holds 1.15 electrons, and the two across it 1.19 each on average; Sb2's valence shell holds 1.66 s and 3.39 p electrons, of which the p orbital along the axis of Vzz holds 1.24 electrons, and the two across it 1.07 each on average. These counts move charge from anions to cations, so they compare only between sites with like neighbours, and to about 0.03 electron. In our tests an imbalance of under 0.2 electron followed the gradient poorly. In a few test crystals an s electron was worth about −19 mm/s of shift, and a p electron +1.", "The remaining notes are on the crystal's structure and ground state.", "Learned potentials relaxed some other structures of this formula and put them higher, and DFT didn't calculate them, so one may still be lower."]}, "run_times": {"this_property": ["r²SCAN single point with electric field gradients, 2 runs (10 atoms): 25 s (800 k-points) and 43 s (1,716 k-points) on 16 vCPUs (AMD EPYC).", "r²SCAN single point (10 atoms, 384 k-points): 20 s on 16 vCPUs (AMD EPYC).", "Together these used 23 vCPU-minutes."]}}